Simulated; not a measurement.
{"step": "CCO* → C2* + O*", "covered_by": "CHC*, 3 in the cell, or 3.0 a nm²", "face": "Rh(111)", "about": "Part of a network of reactions for the thermal atomic layer deposition of Rh on itself. The slab was cut from the crystal at rev-vdW-DF2's lattice (a = 3.811 Å), and is 6.6 Å thick, with its lowest 50% of atoms held. In rev-vdW-DF2's tests of this slab with Cl, CO and an adatom, a finer k-mesh than the energies' moved an energy of adsorption by up to 0.01 eV (0.6%), a wider cell (where the site was the same) by 0.04 eV (2.1%), and more held layers by 0.06 eV (3.0%), where the percentages are of those energies' mean size. The clean slab has no moment in rev-vdW-DF2, but r²SCAN+rVV10 has a magnetic state that is 3 meV an atom lower, which isn't used.", "method": "Plane-wave PAW DFT in our DFT code. rev-vdW-DF2 made the structures and vibrations, from starts that learned potentials proposed, and r²SCAN+rVV10, optB88-vdW and RPBE are single points on those structures. optB88-vdW is close kin to rev-vdW-DF2, so their agreement shows little. RPBE has no dispersion, so it binds large fragments too weakly, to the slab and to each other. A star marks what is adsorbed. Energies are electronic, with no zero-point energy unless they say so. PET-MAD ran with D3 dispersion. The slab is Rh64, with its lowest 32 atoms held, in a cell of 1.01 nm² by 22.5 Å, with a dipole correction. Its k-mesh is 2×2 shifted for structures and 3×3 shifted for energies, which are extrapolated from a Gaussian smearing of 0.2 eV. Each energy had a search for lower electronic states. rev-vdW-DF2's also tested for a magnet, and the other methods have spin only where it found one. In a bond or a structure the slab's atoms are marked (s) and the layer's (l), and z is from the slab's highest atom under the layer alone. Atoms count as bonded within 1.22 times the sum of their covalent radii plus 0.1 Å, and hollows of different stacking aren't told apart. Wavenumbers are with the slab held still, so by the reduced mass the stretch of a bond to one of its atoms is too low, by up to about half where that atom is much the lighter. The layer is held still too, so the stretch of a heavy atom's bond to one of its light atoms can be several times too low. The layer's copies are spectators, and whatever the equation names is added to them. Every structure has that same count, which stay whole on the slab but are arranged anew, and its energy is taken against the layer alone, as its own search arranged it, which needn't be the lowest way. What is added can squeeze the spectators into the rest of a small cell, which can cost more than on a wide face at this coverage. Only a metal atom that is added, bare or in a complex, may bond to spectators, and not if one of its ligands is their like. Any other bond to one counts as another species, and so as another step. Whether such a layer would form, or last at a process's temperature, isn't tested here. Each reactant and product is at its lowest found, in a cell of its own with the whole layer.", "the_layer_alone_in_rev-vdW-DF2": {"copies_by_their_bonds": {"C to 3 Rh (×2)": 3}}, "search": "The learned potential PET-MAD began 18 scans and 40 guesses with the bonds half made, tried tops in 64 further arrangements of the spectators, and refined the lowest. DFT tried 3 of its lowest paths, and a lower one may exist. Moves between sites, of the spectators too, are taken to be faster than the step.", "known_errors": ["Against 15 barriers of small molecules on Ru, Rh, Ir and NiAl, derived from measurements (three are those of functionals that match molecular beams, one of them RPBE), the mean absolute error was 0.41 eV (46% of the mean size) in rev-vdW-DF2, 0.50 (55%) in r²SCAN+rVV10, 0.35 (39%) in optB88-vdW and 0.16 (18%) in RPBE. On average rev-vdW-DF2 put the 7 from the gas 0.56 eV (77%) too low, the 5 splittings on the surface 0.29 eV (31%) too low and the 3 recombinations 0.28 eV (22%) too high. In rev-vdW-DF2, 29 differences between them of over 0.2 eV (0.87 on average) were 58% off, and 86% had the right sign. So rev-vdW-DF2 missed our pass mark (0.2 eV and 25%, with differences under 50% off and 85% right in sign). RPBE met it. Trends between faces are barely tested. No measured case had a halogen, a precursor or a large ligand, or was on Mo or a silicide.", "No measured case had B, Si, P, a bare cluster or a C–C scission, and the error in an energy of formation grows with each atom.", "That check is of clean faces. Among spectators only two values were checked, water's binding among O on Ru and CO's barrier to burning among O on Rh (with 0.44 of a layer, against the measured 0.5), and the mean absolute error was 0.18 eV (20% of the mean size) in rev-vdW-DF2, 0.33 (37%) in r²SCAN+rVV10, 0.18 (21%) in optB88-vdW and 0.27 (30%) in RPBE. These are too few for a pass.", "A lower arrangement may exist. A fragment that is no step's reactant has seldom had such a start.", "Of 161 random states and tops on covered faces, a search twice as long from another seed found one lower by over 0.1 eV for 29 (18%), by 1.12 eV at most, and only a higher one for 25. It found one for 1 of the 2 that had none.", "In 14 random cases with no spin in the narrower cells, VASP's r²SCAN+rVV10 gave the saddles' heights over their two ends within 0.008 eV of this program's on average (1.0% of their mean size), and 0.04 eV at worst."], "outcome": "The top is a saddle that was converged on DFT's forces, with a negative curvature along its mode. DFT relaxations from its two sides gave the structures before and after it. Those could stop at 0.05 eV/Å, so either may be a shelf and no true minimum.", "top_above_the_reactants_eV": {"covered": {"rev-vdW-DF2": 2.76, "r²SCAN+rVV10": 2.78, "optB88-vdW": 2.78, "RPBE": 3.07, "range": "0.31 eV, 11% of their mean size (0.02 eV without RPBE)"}, "clean": {"rev-vdW-DF2": 2.68, "r²SCAN+rVV10": 2.64, "optB88-vdW": 2.77, "RPBE": 3.08}}, "top_above_the_products_eV": {"covered": {"rev-vdW-DF2": 1.53, "r²SCAN+rVV10": 1.69, "optB88-vdW": 1.51, "RPBE": 1.49, "range": "0.20 eV, 13% of their mean size (0.18 eV without RPBE)"}, "clean": {"rev-vdW-DF2": 1.74, "r²SCAN+rVV10": 1.91, "optB88-vdW": 1.75, "RPBE": 1.74}}, "reaction_energy_eV": {"covered": {"rev-vdW-DF2": 1.23, "r²SCAN+rVV10": 1.08, "optB88-vdW": 1.27, "RPBE": 1.58, "range": "0.50 eV, 39% of their mean size (0.19 eV without RPBE)", "signs": "agree"}, "clean": {"rev-vdW-DF2": 0.94, "r²SCAN+rVV10": 0.73, "optB88-vdW": 1.03, "RPBE": 1.34}}, "rise_of_the_top_from_the_clean_face_eV": {"rev-vdW-DF2": 0.25, "r²SCAN+rVV10": 0.28, "optB88-vdW": 0.17, "RPBE": 0.21, "range": "0.11 eV, 48% of their mean size (0.11 eV without RPBE)", "signs": "agree"}, "rates": {"about": "By transition-state theory, at kT/h over the highest in free energy of the top and the two sides, with no tunnelling, diffusion or count of equivalent paths. Where two fragments meet, a constant is per site, and is to be multiplied by both coverages. The adsorbate's atoms vibrate harmonically on a rigid slab, with imaginary modes and those under 50 cm⁻¹ raised to that, which understates the entropy of what is loosely bound. They leave out the layer's own vibrations and the entropy of its arrangements.", "°C": [200, 300, 400], "forward": {"rev-vdW-DF2_zero_point_change_to_the_top_eV": -0.08, "rev-vdW-DF2_prefactor_over_the_top_at_300_°C_per_s": "1.5e+12", "log10_rate_constant_per_s": {"rev-vdW-DF2": [-16.5, -11.4, -7.9], "r²SCAN+rVV10": [-16.7, -11.6, -8.0], "optB88-vdW": [-16.7, -11.6, -8.0], "RPBE": [-19.7, -14.1, -10.2], "range": [3.2, 2.7, 2.3], "range_without_RPBE": [0.2, 0.2, 0.1]}}, "backward": {"rev-vdW-DF2_zero_point_change_to_the_top_eV": -0.02, "rev-vdW-DF2_prefactor_over_the_top_at_300_°C_per_s": "6.6e+12", "log10_rate_constant_per_s": {"rev-vdW-DF2": [-3.3, -0.5, 1.5], "r²SCAN+rVV10": [-5.0, -1.9, 0.3], "optB88-vdW": [-3.1, -0.3, 1.7], "RPBE": [-2.9, -0.1, 1.8], "range": [2.1, 1.8, 1.5], "range_without_RPBE": [1.9, 1.6, 1.4]}}}, "in_rev-vdW-DF2": {"apart": {"CCO*": "C to 3 Rh; C to 1 Rh", "C2*": "C to 3 Rh (×2)", "O*": "O to 3 Rh"}, "along_the_path": {"before": {"eV_against_the_top_on_the_structures_mesh": -2.53, "parting_C2–O3_Å": 1.19, "bonded": "C to 3 Rh; C to 1 Rh"}, "top": {"eV_against_the_top_on_the_structures_mesh": 0.0, "parting_C2–O3_Å": 1.88, "bonded": "C to 3 Rh (×2); O to 2 Rh"}, "after": {"eV_against_the_top_on_the_structures_mesh": -1.07, "parting_C2–O3_Å": 2.91, "bonded": "C to 3 Rh (×2); O to 3 Rh"}}, "at_the_top": {"bonds_to_the_slab_Å": {"C1–Rh(s)": [1.99, 2.01, 2.07], "C2–Rh(s)": [1.99, 2.11, 2.5], "O3–Rh(s)": [2.01, 2.06]}, "own_bonds_Å": {"C1–C2": 1.4}, "bader_charge_e": -1.11, "bader_charges_e": {"C1": -0.34, "C2": -0.09, "O3": -0.68}, "work_function_eV": {"the_layer_alone": 4.79, "with_it": 4.97}, "wavenumbers_cm-1": "467i 239 301 397 438 469 484 545 1153", "to_the_nearest_spectators_Å": ["C1–C(l) 3.22", "O3–C(l) 3.47", "C1–C(l) 4.46"], "structure_Å": "C1 0.00 0.00 1.24; C2 -1.36 0.33 1.38; O3 -2.36 -1.26 1.44; Rh(s) -1.08 -1.09 -0.16; Rh(s) 1.60 -0.90 0.41; Rh(s) 0.33 1.42 -0.12; Rh(s) -2.37 1.34 0.01; Rh(s) -3.70 -1.00 -0.04; C(l) 3.21 -0.19 1.19; C(l) -4.04 -4.30 1.55; C(l) 1.49 -4.20 1.47"}}, "run_times": ["a search for a fragment's layers with the learned potential PET-MAD (97 atoms): 1,938 s on 16 vCPUs (AMD EPYC).", "anneals by molecular dynamics, and relaxations with a learned potential, and not DFT (73 atoms): 109 s on one shared H100.", "relaxations with a learned potential, and not DFT (73 atoms): 1 s on one shared H100.", "rev-vdW-DF2 relaxation of a slab in our DFT code, 5 runs (73 atoms): 52 to 90 s each on 16 vCPUs (AMD EPYC, Intel Xeon).", "rev-vdW-DF2 single point on a slab in our DFT code, with a search for lower electronic states, 4 runs (73 to 76 atoms): 65 to 591 s each on 16 vCPUs (AMD EPYC, Intel Xeon).", "a search for a fragment's poses with the learned potential PET-MAD (67 atoms): 142 s on 16 vCPUs (AMD EPYC).", "a search for a step's saddles with the learned potential PET-MAD, 2 runs (67 to 76 atoms): 554 to 829 s each on 16 vCPUs (AMD EPYC).", "a search for a fragment's poses among spectators with the learned potential PET-MAD (76 atoms): 229 s on 16 vCPUs (Intel Xeon).", "rev-vdW-DF2 search for a saddle and its ends in our DFT code, with the learned potential PET-MAD choosing the steps (76 atoms): 1,086 s on 16 vCPUs (Intel Xeon).", "r²SCAN+rVV10 single point on a slab in our DFT code, with a search for lower electronic states, 2 runs (73 to 76 atoms): 150 to 244 s each on 16 vCPUs (AMD EPYC, Intel Xeon).", "optB88-vdW single point on a slab in our DFT code, with a search for lower electronic states, 2 runs (73 to 76 atoms): 118 to 165 s each on 16 vCPUs (Intel Xeon).", "RPBE single point on a slab in our DFT code, with a search for lower electronic states, 2 runs (73 to 76 atoms): 58 to 113 s each on 16 vCPUs (Intel Xeon).", "rev-vdW-DF2 force constants of an adsorbate by finite differences in our DFT code (76 atoms): 403 s on 16 vCPUs (Intel Xeon)."]}